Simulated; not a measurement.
{"formula": "Sc4AuZnGa2", "space_group": "R-3m", "property": "Mössbauer parameters", "of": {"nucleus": "197Au"}, "method": {"name": "r²SCAN", "program": "dft", "known_error": "Those of linear gold(I) were 11 to 38% too small, and those of square-planar gold(III) up to 1.9 mm/s off, most of all where the measured one is near zero."}, "notes": ["Spin–orbit coupling is left out, which can move the gradients at and beside Au. In our tests it moved some heavy elements' by next to nothing, and Bi's in Bi₂Se₃ by over half.", "The line was fitted to shifts from −1.47 to +2.45 mm/s, so one outside that range may be further off."], "values": {"sites": {"Au": {"isomer_shift_mm_per_s": null, "quadrupole_splitting_mm_per_s": 0.41, "Vzz_1e21_V_per_m2": 3.9, "asymmetry": 0, "Vzz_axis": "along c (towards a neighbouring Sc)"}}}, "structure": {"cell": {"a": 4.74, "c": 23.256}, "sites": [["Sc", "6c", 0, 0, 0.1247], ["Sc", "6c", 0, 0, 0.3749], ["Au", "3a", 0, 0, 0], ["Zn", "3b", 0, 0, 0.5], ["Ga", "6c", 0, 0, 0.2475]], "relaxed_in": "r²SCAN", "starting_structure": "a calculated one from the Alexandria database"}, "ground_state": {"method": "r²SCAN", "program": "dft", "energy_above_hull_meV_per_atom": 22, "magnetic_order": "none"}, "notes_on_the_results": {"notes": ["The parameters are for atoms at rest. Velocities are for the γ ray of 77.3 keV. The splitting has the sign of eQVzz, for the ground level's tabulated quadrupole moment Q of +547 mb (Stone, IAEA, INDC(NDS)-0833, 2021).", "At Au the isomer shift comes out as +5.43 mm/s.", "By Löwdin's projections in the DFT code, Au's d orbitals hold 9.57 electrons, and dxy + dx²−y² − (dxz + dyz)/2 − dz² is 0.00, with z along the axis of Vzz. These counts move charge from anions to cations, so they compare only between sites with like neighbours, and to about 0.03 electron. A positive imbalance makes Vzz more positive, but uneven p orbitals, which aren't counted, often outweigh it.", "The isomer shift is against a source in Pt, from the density at the nucleus by a straight line that is fitted to the measured shifts of 12 sites. It misses those by nearly a fifth of their range, so the shift isn't given as a value."]}, "run_times": {"this_property": ["r²SCAN single point with electric field gradients (8 atoms, 2,916 k-points): 78 s on 4 vCPUs (Intel Xeon).", "r²SCAN single point with electric field gradients on a coarser k-mesh as a check (8 atoms, 1,372 k-points): 34 s on 4 vCPUs (Intel Xeon).", "r²SCAN single point (8 atoms, 784 k-points): 15 s on 4 vCPUs (AMD EPYC).", "Together these used 8.5 vCPU-minutes."]}}